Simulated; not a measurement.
{"formula": "Ge3Te2Se", "space_group": "C2/m", "property": "Seebeck coefficient against doping and temperature", "of": {"carriers": "holes"}, "method": {"name": "Boltzmann equation at a constant relaxation time, on r²SCAN's bands with spin–orbit coupling and without rVV10", "program": "The DFT code and BoltzTraP2 26.3.1", "known_error": "In our tests on six undoped semimetals at 300 K, it had the wrong sign in four, and missed the measured coefficients by 9 to 177 μV/K. In later tests with the DFT code on ScAs and WSi₂, whose bands overlap by over 1 eV, it had the right signs, and missed their small coefficients by up to 7 μV/K. In our tests on 18 doped crystals with gaps under 1 eV in r²SCAN, it missed 76 measured coefficients by 24 μV/K in the median, and nine in ten by under 100. The valence and conduction bands come so close near the Fermi level that the interpolation may not follow them, which our checks wouldn't show. That can put the mean conductivities about 10% off, the first set's mean coefficients about 10% or 10 μV/K, whichever is more, and the other values perhaps further."}, "notes": ["The undoped values hang on the gap, and the coefficient above all on the assumption that electrons and holes have the same relaxation time.", "Each mass is that of one parabolic band with as many holes and the same conductivity or Seebeck coefficient. Those are of the holes alone, and count the undoped crystal's own among them.", "The values without an axis are for grains of all orientations side by side. In so low a symmetry the axes are the conductivity's principal ones, which are found anew at each doping and temperature.", "While one sign of carrier conducts, the coefficient depends on how the relaxation time changes with energy, and not on its length. The second set of values has scattering in proportion to the density of states, which in doped crystals missed measurements by more, nearly always falling short, and sometimes had the wrong sign.", "Doping only moves the Fermi level in the static crystal's bands, which is crude at 10²¹ per cm³. Phonon drag and polarons are left out, and whether the crystal can be so doped or so heated isn't calculated.", "The remaining notes are on the crystal's structure and ground state.", "The ground state's two gaps alone don't show whether spin–orbit coupling has inverted the bands.", "With spin–orbit coupling a gap in r²SCAN+rVV10 is usually too narrow, unless the bands are inverted, so it needn't be nearer the real one than the gap without."], "caution": "Some of these results are doubtful; see the notes after them.", "structure": {"cell": {"a": 7.139, "b": 12.375, "c": 7.133, "beta": 109.54}, "sites": [["Ge", "4i", 0.2383, 0, 0.7408], ["Ge", "8j", 0.2489, 0.1714, 0.2613], ["Te", "2a", 0, 0, 0], ["Te", "2d", 0, 0.5, 0.5], ["Te", "4g", 0, 0.3373, 0], ["Se", "4h", 0, 0.1682, 0.5]], "relaxed_in": "r²SCAN+rVV10", "starting_structure": "a calculated one from the Alexandria database"}, "values": {"net_doping_per_cm3": [1e+18, 1e+19, 1e+20, 1e+21], "seebeck_coefficient_microvolt_per_K": {"300 K": [174, 78, 89, 33], "600 K": [91, 166, 156, 65], "900 K": [60, 102, 193, 93]}, "seebeck_coefficient_with_scattering_by_density_of_states_microvolt_per_K": {"300 K": [97, -3, -44, 9], "600 K": [87, 42, -44, 6], "900 K": [63, 54, -8, -9]}, "seebeck_coefficient_by_axis_microvolt_per_K": {"best conducting": {"300 K": [166, 77, 92, 32], "600 K": [null, 166, 160, 65], "900 K": [60, 104, 197, 95]}, "second": {"300 K": [173, 74, 88, 33], "600 K": [94, 160, 155, 65], "900 K": [56, 98, 192, 93]}, "third": {"300 K": [185, 81, 88, 33], "600 K": [97, 171, 154, 64], "900 K": [64, 105, 192, 91]}}, "conductivity_over_relaxation_time_1e18_per_ohm_m_s": {"300 K": [1.2, 6.6, 28, 170], "600 K": [3.2, 5.5, 26, 160], "900 K": [9.1, 9.8, 24, 140]}, "conductivity_over_relaxation_time_by_axis_1e18_per_ohm_m_s": {"best conducting": {"300 K": [1.3, 6.9, 29, 180], "600 K": [3.3, 5.6, 27, 170], "900 K": [9.5, 10, 25, 150]}, "second": {"300 K": [1.2, 6.7, 28, 170], "600 K": [3.2, 5.5, 26, 150], "900 K": [9.1, 9.7, 23, 140]}, "third": {"300 K": [1.0, 6.4, 27, 160], "600 K": [3.0, 5.3, 26, 150], "900 K": [8.8, 9.4, 23, 130]}}, "undoped_seebeck_coefficient_microvolt_per_K": {"300 K": 116, "600 K": 70, "900 K": 54}, "undoped_seebeck_coefficient_with_scattering_by_density_of_states_microvolt_per_K": {"300 K": 154, "600 K": 92, "900 K": 63}, "undoped_seebeck_coefficient_by_axis_microvolt_per_K": {"best conducting": {"300 K": 114, "600 K": 64, "900 K": 55}, "second": {"300 K": 125, "600 K": 73, "900 K": 50}, "third": {"300 K": 108, "600 K": 75, "900 K": 58}}, "undoped_conductivity_over_relaxation_time_1e18_per_ohm_m_s": {"300 K": 0.42, "600 K": 3.0, "900 K": 9.1}, "undoped_conductivity_over_relaxation_time_by_axis_1e18_per_ohm_m_s": {"best conducting": {"300 K": 0.47, "600 K": 3.1, "900 K": 9.4}, "second": {"300 K": 0.43, "600 K": 3.1, "900 K": 9.1}, "third": {"300 K": 0.36, "600 K": 2.9, "900 K": 8.7}}, "undoped_carriers_of_each_sign_per_cm3": {"300 K": 2.8e+17, "600 K": 4.1e+18, "900 K": 2.1e+19}, "fermi_level_below_the_valence_band_top_eV": {"300 K": [0.04, 0.15, 0.3, 0.49], "600 K": [0.04, 0.1, 0.25, 0.48], "900 K": [0.06, 0.07, 0.2, 0.46]}, "conductivity_mass_in_electron_masses": {"300 K": [0.026, 0.042, 0.1, 0.17], "600 K": [0.051, 0.06, 0.11, 0.18], "900 K": [0.098, 0.1, 0.13, 0.2]}, "seebeck_mass_in_electron_masses": {"300 K": [0.088, 0.12, 0.68, 1.1], "600 K": [0.19, 0.23, 0.7, 1.1], "900 K": [0.49, 0.52, 0.77, 1.1]}, "highest_power_factor_over_relaxation_time_1e10_W_per_m_K2_s": {"300 K": 40, "600 K": 98, "900 K": 150}, "doping_at_that_power_factor_per_cm3": {"300 K": 3e+20, "600 K": 4e+20, "900 K": 5e+20}, "seebeck_coefficient_at_that_power_factor_microvolt_per_K": {"300 K": 74, "600 K": 114, "900 K": 136}, "with_a_coefficient_of_at_least_100_microvolt_per_K": {"highest_power_factor_over_relaxation_time_1e10_W_per_m_K2_s": {"300 K": null}, "doping_at_that_power_factor_per_cm3": {"300 K": null}, "seebeck_coefficient_at_that_power_factor_microvolt_per_K": {"300 K": null}}, "gap_of_these_bands_eV": 0.06}, "ground_state": {"method": "r²SCAN+rVV10", "program": "dft", "energy_above_hull_meV_per_atom": 73, "magnetic_order": "none"}, "notes_on_the_results": {"notes": ["The undoped crystal's own electrons and holes change the coefficient by 10 μV/K or more up to 10¹⁸ per cm³ at 300 K, up to 10¹⁹ at 600 K and up to 10²⁰ at 900 K, and the second set's often at heavier doping and lower temperature too. Those values hang on the gap, and on giving electrons and holes the same relaxation time. r²SCAN usually makes a gap too narrow.", "The bands have a gap of 0.06 eV, against a gap of 0.18 eV without spin–orbit coupling. A narrow gap or an overlap can change much with the method, and these results with it.", "Within 0.3 eV of their top, the valence bands have maxima at the zone-boundary point k = (0, 1, 0) (one valley), at Γ (one valley, 0.01 eV lower), at the zone-boundary point k = (0.5, 0.5, −0.5) (2 valleys, 0.03 eV lower), at a point near k = (0.48, 0.55, −0.48) (3 valleys, 0.04 eV lower) and further off at other points. Here k is in the reciprocal axes of the conventional cell. Valleys with a barrier of under 15 meV between them count as one. Where two bands cross, the interpolation can make the crossing look like a valley.", "The sums count the calculated bands' states within 1.2 eV of the band edges, with BoltzTraP2's limit on the Fermi function's argument (fd._FD_XMAX) set to 60. For the second set, our script finds the mean squared velocity at each energy in bins of 0.005 meV, on up to eight randomly shifted k-meshes.", "BoltzTraP2 interpolated the bands from 800 k-points that symmetry leaves distinct, and misses further points near the edges by about 12 meV. As a check, the sums were repeated with those further points in the interpolation, and on a coarser mesh of the interpolated bands, each time with other random shifts. That changes the given tables of Seebeck coefficients and conductivities by 10% or less, with a coefficient's size taken as at least 86 μV/K and at most 500. Any that it changes by over 10%, or doesn't give, is null, as is an axis's coefficient wherever its conductivity is. So is any mass or power factor that rests on one, or itself changes by over 10%, or whose best doping isn't settled.", "The highest power factor is sought among the dopings of 10¹⁷ to 10²¹ per cm³ that give the coefficient the carriers' own sign, and leave the Fermi level within 0.5 eV of the gap. At 300 K its coefficient is under 100 μV/K in size, so the carriers' own conduction of heat would leave a poor thermoelectric.", "The remaining notes are on the crystal's structure and ground state.", "Another structure of this formula, one from OQMD in space group P3m1, lies 28 meV per atom below the crystal.", "In r²SCAN+rVV10, a gap as narrow as this crystal's is often half the real one, or less."]}, "run_times": {"this_property": ["r²SCAN single point, 2 runs (12 atoms): 10 s (36 k-points) and 20 s (135 k-points) on 4 vCPUs (AMD EPYC).", "r²SCAN single point with band energies, 4 runs (12 atoms, 100 k-points): from 9 s (bands at 32 k-points) to 20 s (bands at 150 k-points) on 16 vCPUs (AMD EPYC), summing to 48 s.", "r²SCAN single point with band energies (12 atoms, 100 k-points, bands at 8 k-points): 16 s on 4 vCPUs (AMD EPYC).", "r²SCAN+SOC single point with band energies, 7 runs (12 atoms, 4×4×4 k-mesh): from 59 s (bands at 46 k-points) to 2.4 min (bands at 136 k-points) on 16 vCPUs (Intel Xeon), summing to 12 min.", "BoltzTraP2, band interpolation and Boltzmann transport, 3 runs (12 atoms, 14 bands): from 58 s to 87 s (both of those: 800 irreducible k-points) on 4 vCPUs (AMD EPYC), summing to 3.5 min.", "BoltzTraP2, band interpolation and search for valleys (12 atoms, 14 bands, 800 irreducible k-points): 25 s on 4 vCPUs (AMD EPYC).", "Together these used 3.7 vCPU-hours."]}}